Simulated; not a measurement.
{"formula": "BaMoO4", "space_group": "I4_1/a", "property": "relaxed structure and ground state", "method": {"name": "revPBE+D3", "program": "dft", "in_general": "The crystal is relaxed with density functional theory in a plane-wave PAW code, using revPBE+D3, with spin. That is revPBE, a GGA functional, with the D3(BJ) correction for dispersion forces. DFT starts from a learned potential's guess (PET-MAD or PET-OMat) where that lies near the starting structure, and from the starting structure too where the guess goes far. A few collinear magnetic orders are tried wherever a moment survives, and the relaxation keeps the starting symmetry unless such an order lowers it. All this is at 0 K, for perfectly ordered crystals, without zero-point energy, spin–orbit coupling or a Hubbard U."}, "structure": {"origin_choice": 2, "cell": {"a": 5.634, "c": 12.838}, "sites": [["Ba", "4a", 0, 0.25, 0.125], ["Mo", "4b", 0, 0.25, 0.625], ["O", "16f", 0.1202, 0.0164, 0.7024]], "relaxed_in": "revPBE+D3", "starting_structure": "a measured one from the Crystallography Open Database", "before_relaxation": {"space_group": "I4_1/a", "origin_choice": 2, "cell": {"a": 5.585, "c": 12.829}, "sites": [["Ba", "4a", 0, 0.25, 0.125], ["Mo", "4b", 0, 0.25, 0.625], ["O", "16f", 0.1146, 0.0217, 0.7]]}}, "values": {"volume_Å3_per_atom": 16.98, "density_g_per_cm3": 4.85, "formation_energy_eV_per_atom": -2.495, "band_gap_eV": 4.04, "least_direct_gap_eV": 4.04, "magnetic_order": "none"}, "measured": ["Measured at 298 K: a = 5.585 Å and c = 12.829 Å (Nogueira et al., Journal of Applied Crystallography, 2013; COD 2300459). The relaxed volume is 1.8% larger. In the measured cell, the relaxed fractional coordinates put every atom within 0.06 Å of its measured place."], "notes_on_the_results": {"notes": ["Relaxed BaMoO₄: space group I4_1/a, 12 atoms in the primitive cell, 16.98 Å³ per atom, 4.85 g/cm³", "Neighbours: Ba has 8 O (4 at 2.76 and 4 at 2.80 Å) [BaO₈ triangular dodecahedron]. Mo has 4 O at 1.78 Å [MoO₄ tetrahedron]. O has 1 Mo at 1.78 Å and 2 Ba at 2.76 and 2.80 Å. The shortest Ba–Mo distance is 3.98 Å.", "Formation energy: −2.495 eV per atom, from bcc Ba (space group Im-3m), bcc Mo (space group Im-3m) and O₂ molecules.", "Magnetism: no moments survive from a start with parallel spins.", "Band gap (revPBE+D3): 4.04 eV, direct, at Γ."]}, "run_times": {"this_calculation": ["revPBE+D3 single point, 2 runs (12 atoms): 4 s (200 k-points) and 8 s (4×4×4 k-mesh, spin-polarised) on 4 vCPUs (Intel Xeon).", "revPBE+D3 relaxation (12 atoms, 4×4×4 k-mesh, 6 steps): 15 s on 4 vCPUs (Intel Xeon).", "revPBE+D3 single point with band energies, 2 runs (12 atoms, 4×4×4 k-mesh): 3 s (bands at 3 k-points) and 5 s (bands at 44 k-points) on 4 vCPUs (Intel Xeon).", "s-dftd3, D3 dispersion energies at several volumes (12 atoms): 1 s on 4 vCPUs (AMD EPYC).", "Together these used 2.4 vCPU-minutes."]}}